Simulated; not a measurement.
{"guest": "Mg", "face": "ZrSi₂(021)", "about": "Mg in place of Si, from the face inwards. That bears on whether it gathers at the face of a growing film of ZrSi2, or is buried in it. The face was cut from the crystal with a = 3.70, b = 14.79, c = 3.67 Å, with Si outermost.", "method": "Plane-wave PAW DFT in VASP 6.6.1, with its usual datasets at 450 eV. rev-vdW-DF2 made the structures, from the proposals of the learned potential PET-MAD. RPBE, BEEF-vdW and r²SCAN+rVV10 are single points on those, with all lengths scaled to each one's own lattice. The face is an ideal one, in a small cell with no other defect, and energies are electronic unless they say otherwise. The slab is Zr16Si32, 12.2 Å thick with its lowest 16 atoms held, in a cell of 0.61 nm² by 25.7 Å. Its k-mesh is 3×3 for structures and 4×5 shifted for energies, which are extrapolated from a Gaussian smearing of 0.2 eV, and have a dipole correction. The slab's runs have no spin, and each state was tested for a magnet from one start in rev-vdW-DF2. Against rev-vdW-DF2's, lengths are +0.7% in RPBE, +0.0% in BEEF-vdW, -0.2% in r²SCAN+rVV10. The guest is counted from solid Mg, and the atom that it replaces from solid Si, which needn't be in equilibrium with this compound.", "search": "One Si atom was replaced in each of 4 of its planes, which belong to 2 unlike sublattices. Energies are compared within each. At each site, PET-MAD relaxed 32 starts up to 1.5 Å off the site, and DFT the lowest one or two that stayed within 2.4 Å of it and left the other atoms on theirs. Any structure in which whole planes of the film had slid was set aside, even if lower, since these values are for the unfaulted film. The guest may be lower between the atoms, on top of the face, or where a neighbour has filled the site, none of which is sought here, and nor is any barrier.", "known_errors": ["Our check against measurements, mostly quoted ones, had only lone atoms in pure metals, with no halogen and only two on a lattice site. It added the interstitials' zero-point energies. For the deepest H's energy against the enthalpy of solution in the bulk, in 14 cases (H), rev-vdW-DF2 was off by a mean 0.11 eV (24% of their mean size), and by 21% in the changes between them, which met our mark. The first figure is 42% in RPBE, 52% in BEEF-vdW and 23% in r²SCAN+rVV10. For the face's state against the deepest, beside the enthalpy of segregation, in 15 cases (C, S, Si and H), rev-vdW-DF2 was off by a mean 0.29 eV (23% of their mean size), and by 56% in the changes between them, which missed our mark. The first figure is 25% in RPBE, 25% in BEEF-vdW and 30% in r²SCAN+rVV10. Those on a lattice site were off by 0.70 eV (50%) and 0.75 eV (79%), against measurements that we had marked beforehand as weak.", "In random samples, the differences between a case's states and tops moved by a mean 0.01 eV (1% of their mean size) and at most 0.10 eV, in 174 cases, with two more k-points each way in rev-vdW-DF2. Lone atoms' formation energies then moved by a mean 0.01 eV (1% of their mean size) and at most 0.14 eV, in 171 cases. The Bader charges' grid wasn't tested.", "Our DFT code, a second code with its own datasets, differed on the energies between states and tops by a mean 0.02 eV (1% of their mean size) and at most 0.14 eV, in 122 cases, and in r²SCAN+rVV10 by a mean 0.02 eV (1% of their mean size) and at most 0.15 eV, in 122 cases. It didn't repeat the formation energies.", "On lattice sites, a larger slab moved those differences in rev-vdW-DF2 by a mean 0.11 eV (13% of their mean size) and at most 0.53 eV, in 18 cases, and the formation energies by a mean 0.09 eV (5% of their mean size) and at most 0.59 eV, in 20 cases.", "Between the atoms, a larger slab moved those differences in rev-vdW-DF2 by a mean 0.08 eV (4% of their mean size) and at most 0.37 eV, in 9 cases, and the formation energies by a mean 0.05 eV (4% of their mean size) and at most 0.20 eV, in 9 cases.", "With three times the starts, on the same potential, 1 of 119 states and 1 of 15 tops were new or over 0.05 eV lower."], "sites": [{"site_under_the_outermost_atoms_Å": 0.0, "sublattice": "A", "the_guest_lies": "in the site", "formation_energy_eV": {"rev-vdW-DF2": 0.41, "RPBE": 0.55, "BEEF-vdW": 0.47, "r²SCAN+rVV10": 0.52, "range": "0.14 eV, 29% of their mean size", "signs": "agree"}, "energy_over_that_at_5.6_Å_eV": {"rev-vdW-DF2": -1.06, "RPBE": -0.9, "BEEF-vdW": -0.99, "r²SCAN+rVV10": -0.94, "range": "0.16 eV, 16% of their mean size", "signs": "agree"}, "in_rev-vdW-DF2": {"move_off_the_site_Å": 0.67, "height_over_the_clean_face's_outermost_atoms_Å": 0.67, "nearest_neighbours_Å": {"Si": [2.82], "Zr": [3.12, 3.13, 3.31, 3.31]}, "bader_charge_e": 0.67, "largest_move_of_a_film_atom_Å": 0.2, "it_and_its_neighbours_Å": "Mg 0.00 0.00 0.67; Si -0.12 -0.02 -2.15; Zr -1.31 -2.21 -1.10; Zr -2.15 1.44 -1.08; Zr 1.35 2.26 -1.34; Zr 2.19 -1.46 -1.35"}}, {"site_under_the_outermost_atoms_Å": 0.4, "sublattice": "B", "the_guest_lies": "in the site", "formation_energy_eV": {"rev-vdW-DF2": 0.41, "RPBE": 0.53, "BEEF-vdW": 0.49, "r²SCAN+rVV10": 0.51, "range": "0.12 eV, 25% of their mean size", "signs": "agree"}, "energy_over_that_at_5.3_Å_eV": {"rev-vdW-DF2": -0.81, "RPBE": -0.67, "BEEF-vdW": -0.73, "r²SCAN+rVV10": -0.78, "range": "0.14 eV, 19% of their mean size", "signs": "agree"}, "in_rev-vdW-DF2": {"move_off_the_site_Å": 0.47, "height_over_the_clean_face's_outermost_atoms_Å": 0.01, "nearest_neighbours_Å": {"Si": [2.81, 2.83], "Zr": [3.04, 3.05, 3.16]}, "bader_charge_e": 1.0, "largest_move_of_a_film_atom_Å": 0.14, "it_and_its_neighbours_Å": "Mg 0.00 0.00 0.01; Si 0.52 2.00 -1.90; Si 1.31 -1.62 -1.90; Zr -2.28 1.47 -1.36; Zr -1.43 -2.33 -1.35; Zr 2.89 0.61 -1.12"}}, {"site_under_the_outermost_atoms_Å": 5.3, "sublattice": "B", "the_guest_lies": "in the site", "formation_energy_eV": {"rev-vdW-DF2": 1.22, "RPBE": 1.2, "BEEF-vdW": 1.21, "r²SCAN+rVV10": 1.28, "range": "0.08 eV, 7% of their mean size", "signs": "agree"}, "in_rev-vdW-DF2": {"move_off_the_site_Å": 0.05, "height_over_the_clean_face's_outermost_atoms_Å": -5.29, "nearest_neighbours_Å": {"Si": [2.68, 2.68, 2.69, 2.69], "Zr": [2.91, 2.92, 2.93, 2.94]}, "bader_charge_e": 1.38, "largest_move_of_a_film_atom_Å": 0.17, "it_and_its_neighbours_Å": "Mg 0.00 0.00 -5.29; Si -1.23 1.66 -3.59; Si -0.41 -2.03 -3.59; Si 1.27 -1.66 -6.98; Si 0.45 2.04 -6.98; Zr -1.05 -0.24 -7.99; Zr -2.75 -0.61 -4.54; Zr 1.50 2.32 -4.29; Zr 2.34 -1.46 -4.29"}}, {"site_under_the_outermost_atoms_Å": 5.6, "sublattice": "A", "the_guest_lies": "in the site", "formation_energy_eV": {"rev-vdW-DF2": 1.48, "RPBE": 1.45, "BEEF-vdW": 1.46, "r²SCAN+rVV10": 1.46, "range": "0.03 eV, 2% of their mean size", "signs": "agree"}, "in_rev-vdW-DF2": {"move_off_the_site_Å": 0.63, "height_over_the_clean_face's_outermost_atoms_Å": -5.82, "nearest_neighbours_Å": {"Si": [2.67, 2.67, 2.97, 2.97, 3.01, 3.04], "Zr": [2.76, 2.77, 2.77, 2.77]}, "bader_charge_e": 1.35, "largest_move_of_a_film_atom_Å": 0.29, "it_and_its_neighbours_Å": "Mg 0.00 0.00 -5.82; Si 2.49 0.56 -6.59; Si 0.94 0.21 -3.32; Zr 0.27 2.04 -7.67; Zr 1.11 -1.73 -7.67; Zr -1.49 1.65 -4.17; Zr -0.65 -2.13 -4.17; Si -2.41 1.36 -6.89; Si -1.60 -2.25 -6.90; Si -2.88 -0.63 -5.23; Si -1.20 -0.27 -8.60"}}], "doubts": ["Some of these results are doubtful; see the notes after them."], "notes_on_the_results": {"doubts": ["The state at 0.0 Å isn't the lowest that was found. A structure with the guest over 2.4 Å from the site lies 0.50 eV lower, in rev-vdW-DF2 on the structures' mesh, and such structures weren't sought for themselves."]}, "run_times": ["rev-vdW-DF2 single points on a crystal at several volumes in VASP, 3 runs (2 to 6 atoms): 395 to 877 s each on 16 vCPUs (AMD EPYC).", "RPBE single points on a crystal at several volumes in VASP, 3 runs (2 to 6 atoms): 23 to 248 s each on 16 vCPUs (AMD EPYC, Intel Xeon).", "BEEF-vdW single points on a crystal at several volumes in VASP, 3 runs (2 to 6 atoms): 395 to 932 s each on 16 vCPUs (AMD EPYC, Intel Xeon).", "r²SCAN+rVV10 single points on a crystal at several volumes in VASP, 3 runs (2 to 6 atoms): 168 to 2,069 s each on 16 vCPUs (AMD EPYC).", "a search with the learned potential PET-MAD, 5 runs (48 atoms): 32 to 43 s each on 16 vCPUs (AMD EPYC, Intel Xeon).", "rev-vdW-DF2 relaxation of a slab in VASP, with the learned potential PET-MAD choosing the steps, 8 runs (48 atoms): 374 to 675 s each on 16 vCPUs (AMD EPYC, Intel Xeon).", "rev-vdW-DF2 single point on a slab in VASP, with Bader's charges by critic2, 5 runs (48 atoms): 354 to 593 s each on 16 vCPUs (AMD EPYC, Intel Xeon).", "RPBE, BEEF-vdW and r²SCAN+rVV10 single points on a slab in VASP, 5 runs (48 atoms): 1,223 to 2,609 s each on 16 vCPUs (AMD EPYC, Intel Xeon).", "rev-vdW-DF2 test for spin in VASP, 4 runs (48 atoms): 791 to 3,880 s each on 16 vCPUs (AMD EPYC, Intel Xeon).", "rev-vdW-DF2 test for spin in VASP (48 atoms): 894 s on 32 vCPUs (AMD EPYC)."]}